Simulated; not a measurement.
{"material": "SnNb3S6", "space_group": "P6_322 (182)", "method": "Plane-wave PAW DFT in our DFT code, on a perfect, fully ordered crystal, which may really be disordered, or stable only at another pressure or temperature. The main method, r²SCAN, relaxed it at 0 K within its space group, and searched its primitive cell for a lower electronic or magnetic state. Its Fermi surface is in r²SCAN, PBEsol, LAK (the meta-GGA of Lebeda, Aschebrock and Kümmel), HSE06 and r²SCAN with spin–orbit coupling, all from that structure and any moments, with no further search. Spin–orbit coupling is left out unless it's named. The interpolated bands were cut into sheets at a row of energies, for a thermal mean at 295 K, and Chambers's formula was summed over the electrons' semiclassical orbits on them, without magnetic breakdown. Except in any section on phonons, the scattering isn't calculated. Every state is assumed to have either the same mean free path λ or the same relaxation time, whose size then cancels from the weak-field Hall coefficient. The Hall tensors for assumed scattering in r²SCAN, PBEsol, LAK, HSE06 and r²SCAN with spin–orbit coupling, at 295 and 0 K, and any bands' parts of them, come instead from further runs, in which our own code summed the weak-field limit of Chambers's formula over the sheets' triangles, with no orbits. Those sheets were cut at the usual accuracy.", "definitions": "The Hall tensor R is that of E = (R B) × J, and is negative for electrons. Its mean is a third of its trace. The Hall density is 1/|eR|, from that mean, and counts the carriers only for a single round pocket. ρλ is the resistivity times an equal path, and its mean is that of the mean conductivity. The Hall mobility is the size of the mean R over the mean resistivity, so in an anisotropic metal it mixes directions. It's left out where the anisotropy is extreme, or puts it above the mobility for every choice of axes. The ballistic conductance is per area of the named plane. x lies along a, y in the plane of a and b, and z at right angles to both.", "tests": "Our tests, as shares of a Hall tensor's largest component (or of 0.5e-10 m³/C, if that is more), for assumed scattering: in the main method, finer meshes and sheets moved about 4,000 metals' tensors at 0 K by a median 0.3%, about one in 100 by over 10%, and the worst by 56%. Our own sum over the triangles stands in for the orbits where the usual sheets failed, where ρλ differs over tenfold between directions, or where the tensors at 0 and 295 K lie very far apart. In PBEsol, VASP with BoltzTraP2 repeated 131 cells of up to 8 atoms within a median 2.5% for equal paths and 5% for equal times, though a tenth were over about 20% off, and the worst 73%. The finer settings moved the mean transverse magnetoresistance at 100 T nm by a median 0.3% of itself and up to 20%, where it's over 0.001%. HSE06's k-mesh is twice as coarse as the others', and neither it nor the phonons' meshes were tested.", "lab_check": "Our Hall coefficients missed their lab check, which was fixed beforehand for equal paths. In 15 nonmagnetic compounds at room temperature, two of them silicides and none an aluminide, the main method's differed from the measured ones by a median 59%, with one sign wrong, and 5 of 14 elements' signs were wrong too. For equal times the compounds' differed by 57%, with no sign wrong. With the phonons' own scattering they differed by 39%, with no sign wrong, in the 14 that gave a value. Most of the measurements are of films or were read off figures, and three doubtful ones were left out. Other studies of three of our worst misses, which we looked for only afterwards, differ from those used by up to tenfold and lie nearer to ours, so these figures may overstate our errors up to twofold.", "doubts": ["Some of these results are doubtful; see the notes after them."], "with_the_phonons'_scattering": "Its phonons weren't calculated, so its stability is unchecked too.", "Hall_coefficient_at_295_K_for_assumed_scattering_1e-10_m3_C": {"r²SCAN": {"equal_mean_free_paths": {"field along a": 8.24, "field along c": 15.6, "mean": 10.7}, "equal_relaxation_times": {"field along a": 4.49, "field along c": 14.2, "mean": 7.74}}, "PBEsol": {"equal_mean_free_paths": {"field along a": 8.0, "field along c": 15.3, "mean": 10.4}, "equal_relaxation_times": {"field along a": 4.69, "field along c": 14.2, "mean": 7.87}}, "LAK": {"equal_mean_free_paths": {"field along a": 8.43, "field along c": 15.8, "mean": 10.9}, "equal_relaxation_times": {"field along a": 4.61, "field along c": 14.2, "mean": 7.82}}, "HSE06": {"equal_mean_free_paths": {"field along a": 8.45, "field along c": 15.6, "mean": 10.8}, "equal_relaxation_times": {"field along a": 3.39, "field along c": 14.2, "mean": 6.99}}, "r²SCAN with spin–orbit coupling": {"equal_mean_free_paths": {"field along a": 8.0, "field along c": 15.7, "mean": 10.6}, "equal_relaxation_times": {"field along a": 5.09, "field along c": 14.1, "mean": 8.1}}}, "its_mean_for_equal_paths": {"sign": "All 5 methods with a value have it positive, though they share that assumption.", "range_across_methods_1e-10_m3_C": 0.5, "as_percent_of_their_mean_size": 4.7}, "from_that_mean": {"r²SCAN": {"sign": "as of holes", "Hall_density_1e22_per_cm3": 0.585, "Hall_density_per_atom": 0.124, "Hall_mobility_for_each_nm_of_path_cm2_V_s": 2.88}, "PBEsol": {"sign": "as of holes", "Hall_density_1e22_per_cm3": 0.598, "Hall_density_per_atom": 0.127, "Hall_mobility_for_each_nm_of_path_cm2_V_s": 2.84}, "LAK": {"sign": "as of holes", "Hall_density_1e22_per_cm3": 0.574, "Hall_density_per_atom": 0.122, "Hall_mobility_for_each_nm_of_path_cm2_V_s": 2.91}, "HSE06": {"sign": "as of holes", "Hall_density_1e22_per_cm3": 0.575, "Hall_density_per_atom": 0.123, "Hall_mobility_for_each_nm_of_path_cm2_V_s": 2.9}, "r²SCAN with spin–orbit coupling": {"sign": "as of holes", "Hall_density_1e22_per_cm3": 0.591, "Hall_density_per_atom": 0.126, "Hall_mobility_for_each_nm_of_path_cm2_V_s": 2.83}}, "by_band_in_r²SCAN_for_equal_paths": {"about": "The bands near the Fermi level, upwards in energy, but for those with next to no part. Two that a screw axis sticks together on a face of the zone count as one.", "bands": [{"percent_of_the_conductivity": 20.5, "part_of_the_mean_Hall_coefficient_1e-10_m3_C": 2.3}, {"percent_of_the_conductivity": 28.8, "part_of_the_mean_Hall_coefficient_1e-10_m3_C": 6.18}, {"percent_of_the_conductivity": 50.7, "part_of_the_mean_Hall_coefficient_1e-10_m3_C": 2.2}]}, "magnetoresistance": {"about": "The rise of the resistivity in a field, in % and to no finer than 0.001, for equal paths. It depends only on the field times the path. A mean is over fields and currents along x, y and z. These values have no lab check.", "transverse_mean": {"r²SCAN": {"100 T nm": 0.76, "1000 T nm": 37.0}, "PBEsol": {"100 T nm": 0.74, "1000 T nm": 35.0}, "LAK": {"100 T nm": 0.77, "1000 T nm": 38.0}, "HSE06": {"100 T nm": 0.76, "1000 T nm": 38.0}, "r²SCAN with spin–orbit coupling": {"100 T nm": 1.1, "1000 T nm": 52.0}}, "longitudinal_mean": {"r²SCAN": {"100 T nm": 0.026, "1000 T nm": 0.28}, "PBEsol": {"100 T nm": 0.027, "1000 T nm": 0.29}, "LAK": {"100 T nm": 0.024, "1000 T nm": 0.28}, "HSE06": {"100 T nm": 0.022, "1000 T nm": 0.23}, "r²SCAN with spin–orbit coupling": {"100 T nm": 0.022, "1000 T nm": 0.24}}, "in_r²SCAN_at_100_T_nm": {"field along x": {"current along x": 0.01, "current along y": 0.016, "current along z": 2.2}, "field along y": {"current along x": 0.016, "current along y": 0.01, "current along z": 2.2}, "field along z": {"current along x": 0.076, "current along y": 0.076, "current along z": 0.058}}}, "Fermi_surface": {"r²SCAN": {"rho_lambda_1e-16_ohm_m2": {"along a": 25.8, "along c": 298.0, "mean": 37.0}, "mean_speed_1e5_m_s": 3.84, "ballistic_conductance_1e15_S_m2": {"(0001)": 0.0555, "(10-10)": 0.252, "(11-20)": 0.252, "(10-11)": 0.239}}, "PBEsol": {"rho_lambda_1e-16_ohm_m2": {"along a": 25.6, "along c": 280.0, "mean": 36.7}, "mean_speed_1e5_m_s": 3.71, "ballistic_conductance_1e15_S_m2": {"(0001)": 0.0594, "(10-10)": 0.254, "(11-20)": 0.254, "(10-11)": 0.241}}, "LAK": {"rho_lambda_1e-16_ohm_m2": {"along a": 25.9, "along c": 305.0, "mean": 37.3}, "mean_speed_1e5_m_s": 3.83, "ballistic_conductance_1e15_S_m2": {"(0001)": 0.0529, "(10-10)": 0.25, "(11-20)": 0.25, "(10-11)": 0.237}}, "HSE06": {"rho_lambda_1e-16_ohm_m2": {"along a": 25.7, "along c": 406.0, "mean": 37.4}, "mean_speed_1e5_m_s": 4.54, "ballistic_conductance_1e15_S_m2": {"(0001)": 0.047, "(10-10)": 0.251, "(11-20)": 0.252, "(10-11)": 0.238}}, "r²SCAN with spin–orbit coupling": {"rho_lambda_1e-16_ohm_m2": {"along a": 25.8, "along c": 351.0, "mean": 37.3}, "mean_speed_1e5_m_s": 3.82, "ballistic_conductance_1e15_S_m2": {"(0001)": 0.0512, "(10-10)": 0.251, "(11-20)": 0.251, "(10-11)": 0.238}}}, "at_0_K": {"Hall_coefficient_1e-10_m3_C": {"r²SCAN": {"equal_mean_free_paths": {"field along a": 8.17, "field along c": 15.4, "mean": 10.6}, "equal_relaxation_times": {"field along a": 4.49, "field along c": 14.2, "mean": 7.73}}}, "largest_change_of_a_component_with_finer_meshes_and_sheets_in_r²SCAN": {"equal_mean_free_paths": {"1e-10_m3_C": 0.028, "percent_of_the_largest_component": 0.2}, "equal_relaxation_times": {"1e-10_m3_C": 0.026, "percent_of_the_largest_component": 0.2}}}, "copper_calculated_likewise": {"Hall_coefficient_at_295_K_1e-10_m3_C": {"with_the_phonons'_scattering": {"r²SCAN": -0.399, "PBEsol": -0.389, "RPBE": -0.477}, "equal_mean_free_paths": {"r²SCAN": -0.357, "PBEsol": -0.358, "LAK": -0.35, "HSE06": -0.375}, "equal_relaxation_times": {"r²SCAN": -0.452, "PBEsol": -0.453, "LAK": -0.444, "HSE06": -0.472}}, "transverse_magnetoresistance_at_100_T_nm_percent": {"r²SCAN": 0.027, "PBEsol": 0.027, "LAK": 0.027, "HSE06": 0.028}}, "structure_in_r²SCAN": {"conventional_cell": {"lengths_A": [5.828, 5.828, 14.476], "angles_deg": [90.0, 90.0, 120.0]}, "primitive_vectors_A": [[5.828, 0.0, 0.0], [-2.914, 5.0472, 0.0], [0.0, 0.0, 14.476]], "fractional_sites": [["Sn", 0.3333, 0.6667, 0.25], ["Sn", 0.6667, 0.3333, 0.75], ["Nb", 0.0, 0.0, 0.0], ["Nb", 0.0, 0.0, 0.5], ["Nb", 0.3333, 0.6667, 0.5012], ["Nb", 0.6667, 0.3333, 0.0012], ["Nb", 0.6667, 0.3333, 0.4988], ["Nb", 0.3333, 0.6667, 0.9988], ["S", 0.9997, 0.3325, 0.6072], ["S", 0.6675, 0.6672, 0.6072], ["S", 0.3328, 0.0003, 0.6072], ["S", 0.0003, 0.6675, 0.1072], ["S", 0.3325, 0.3328, 0.1072], ["S", 0.6672, 0.9997, 0.1072], ["S", 0.3325, 0.9997, 0.3928], ["S", 0.6672, 0.6675, 0.3928], ["S", 0.0003, 0.3328, 0.3928], ["S", 0.6675, 0.0003, 0.8928], ["S", 0.3328, 0.3325, 0.8928], ["S", 0.9997, 0.6672, 0.8928]]}, "notes_on_the_results": {"doubts": ["In HSE06 the program warned of a possible lower state, with a gap or unpaired spins, though true metals can get that warning too. None was searched for.", "In r²SCAN its ρλ differs 12-fold between directions, so a polycrystal's Hall coefficient can lie far from this mean."]}, "run_times": ["r²SCAN relaxation of the crystal, with a search for lower electronic states, in our DFT code (20 atoms): 262 s on 32 vCPUs (Intel Xeon).", "r²SCAN Fermi sheets at 295 K, with their orbits in a magnetic field, in our DFT code (20 atoms): 84 s on 16 vCPUs (AMD EPYC).", "r²SCAN Fermi sheets at 0 K, with their orbits in a magnetic field, in our DFT code, 2 runs (20 atoms): 37 to 80 s each on 16 vCPUs (AMD EPYC).", "PBEsol Fermi sheets at 295 K, with their orbits in a magnetic field, in our DFT code (20 atoms): 82 s on 16 vCPUs (AMD EPYC 9755).", "LAK Fermi sheets at 295 K, with their orbits in a magnetic field, in our DFT code (20 atoms): 58 s on 16 vCPUs (AMD EPYC).", "HSE06 Fermi sheets at 295 K, with their orbits in a magnetic field, in our DFT code (20 atoms): 295 s on 16 vCPUs (AMD EPYC 9755).", "r²SCAN with spin–orbit coupling Fermi sheets at 295 K, with their orbits in a magnetic field, in our DFT code (20 atoms): 143 s on 16 vCPUs (AMD EPYC).", "r²SCAN Fermi sheets at 295 K, for the sum over their triangles, in our DFT code (20 atoms): 131 s on 16 vCPUs (Intel Xeon).", "PBEsol Fermi sheets at 295 K, for the sum over their triangles, in our DFT code (20 atoms): 101 s on 16 vCPUs (AMD EPYC).", "LAK Fermi sheets at 295 K, for the sum over their triangles, in our DFT code (20 atoms): 135 s on 16 vCPUs (AMD EPYC).", "HSE06 Fermi sheets at 295 K, for the sum over their triangles, in our DFT code (20 atoms): 320 s on 16 vCPUs (AMD EPYC).", "r²SCAN with spin–orbit coupling Fermi sheets at 295 K, for the sum over their triangles, in our DFT code (20 atoms): 516 s on 16 vCPUs (Intel Xeon).", "r²SCAN Fermi sheets at 0 K, for the sum over their triangles, in our DFT code (20 atoms): 112 s on 16 vCPUs (Intel Xeon)."]}